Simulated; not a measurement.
{"formula": "Zn3Ga6Sn", "space_group": "Cmc2_1", "property": "electric field gradients and quadrupole couplings", "method": {"name": "r²SCAN", "program": "dft", "known_error": "In our tests on 74 crystals, 83 quadrupole couplings of various elements lay typically 10% from the measured ones, and within 25% four times in five, though small ones can be far off."}, "notes": ["The gradients are for atoms at rest. Vzz is the tensor's principal value of largest size. A coupling is the size of eQVzz/h, for the isotope's tabulated quadrupole moment Q (Stone, IAEA, INDC(NDS)-0833, 2021). A site's number counts its element's sites in the structure's order.", "Spin–orbit coupling is left out, which can move the gradients at and beside Sn. In our tests it moved some heavy elements' by next to nothing, and Bi's in Bi₂Se₃ by over half.", "The remaining notes are on the crystal's structure and ground state.", "r²SCAN puts grey tin, the reference for Sn, about 0.1 eV per atom too far below white tin, the metal (against the real difference in Mehl et al., arXiv:2010.07168). So a metal's formation energy can be about 0.1 eV too high for each Sn atom, as our fit to measured intermetallics also finds, with a wide scatter. That changes its energy above the hull only where elemental Sn is a competing phase."], "caution": "Some of these results are doubtful; see the notes after them.", "structure": {"cell": {"a": 7.666, "b": 12.21, "c": 8.002}, "sites": [["Zn", "4a", 0, -0.0101, 0], ["Zn", "8b", 0.1813, 0.407, 0.0532], ["Ga", "4a", 0, 0.2145, 0.0438], ["Ga", "4a", 0, 0.4707, 0.3294], ["Ga", "8b", 0.1895, 0.0623, 0.2448], ["Ga", "8b", 0.2397, 0.2282, 0.8014], ["Sn", "4a", 0, 0.2866, 0.5528]], "relaxed_in": "r²SCAN", "starting_structure": "a calculated one from the Alexandria database"}, "values": {"sites": {"Zn1": {"Vzz_1e21_V_per_m2": 6.07, "asymmetry": 0.16, "isotope": "67Zn", "quadrupole_coupling_size_MHz": 17.9, "highest_NQR_line_MHz": 5.34}, "Zn2": {"Vzz_1e21_V_per_m2": 2.37, "asymmetry": 0.19, "isotope": "67Zn", "quadrupole_coupling_size_MHz": 6.99, "highest_NQR_line_MHz": 2.08}, "Ga1": {"Vzz_1e21_V_per_m2": 1.09, "asymmetry": 0.92, "Vzz_axis": "along a", "isotope": "69Ga", "quadrupole_coupling_size_MHz": 4.49, "highest_NQR_line_MHz": 2.54}, "Ga2": {"Vzz_1e21_V_per_m2": 4.31, "asymmetry": 0.33, "Vzz_axis": "at 62° to its shortest bond (to Ga)", "isotope": "69Ga", "quadrupole_coupling_size_MHz": 17.8, "highest_NQR_line_MHz": 9.08}, "Ga3": {"Vzz_1e21_V_per_m2": -3.82, "asymmetry": 0.1, "Vzz_axis": "at 66° to its shortest bond (to Zn)", "isotope": "69Ga", "quadrupole_coupling_size_MHz": 15.8, "highest_NQR_line_MHz": 7.91}, "Ga4": {"Vzz_1e21_V_per_m2": -2.56, "asymmetry": 0.14, "Vzz_axis": "at 48° to its shortest bond (to Zn)", "isotope": "69Ga", "quadrupole_coupling_size_MHz": 10.6, "highest_NQR_line_MHz": 5.31}, "Sn": {"Vzz_1e21_V_per_m2": -10.8, "asymmetry": 0.75}}}, "ground_state": {"method": "r²SCAN", "program": "dft", "energy_above_hull_meV_per_atom": 112, "magnetic_order": "none"}, "notes_on_the_results": {"notes": ["At Ga1, a coarser mesh of k-points changes the gradient by 6%.", "At Ga2, a coarser mesh of k-points changes the gradient by 5%.", "By Löwdin's projections, Ga2's p orbital along the axis of Vzz holds 0.59 electrons, and the two across it 0.82 each on average; Ga3's p orbital along the axis of Vzz holds 0.97 electrons, and the two across it 0.74 each on average; Ga4's p orbital along the axis of Vzz holds 0.73 electrons, and the two across it 0.67 each on average. These counts move charge from anions to cations, so they compare only between sites with like neighbours, and to about 0.03 electron. In our tests such counts followed large changes of a gradient, but not always those of about 10%.", "At Zn1, Zn2 and Sn, a coarser mesh of k-points may change the gradient by up to a quarter, or by 0.04 × 10²¹ V/m² where it is small.", "Where the asymmetry is near 1, Vzz's sign and axis say little.", "The remaining notes are on the crystal's structure and ground state.", "The crystal's relaxation moved far from the starting structure."]}, "run_times": {"this_property": ["r²SCAN single point with electric field gradients, 2 runs (20 atoms): 53 s (240 k-points) and 88 s (576 k-points) on 16 vCPUs (Intel Xeon).", "r²SCAN single point (20 atoms, 240 k-points): 27 s on 16 vCPUs (AMD EPYC).", "Together these used 45 vCPU-minutes."]}}